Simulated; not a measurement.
{"formula": "Cd3GeO5", "space_group": "P4/nmm", "property": "relaxed structure and formation energy", "method": {"name": "r²SCAN", "program": "dft", "known_error": "On oxides and halides in our tests, it missed measured formation enthalpies by 0.07 eV per atom and volumes by 1% on average. Its competing phases and elements may have used any of our builds. Put on one zero, their energies agreed within 0.13 meV per atom in nine of ten, but about one magnetic run in fifty ended in another state."}, "notes": ["A learned potential took the relaxation's first steps, and DFT finished it. No distortion of lower symmetry was looked for, except any that an order of spins or orbitals brings, so the crystal may be unstable against one.", "The hull is built from a list of measured and predicted phases of these elements, in the same method. Most of those were relaxed by a learned potential and then loosely by DFT, which in a few left the potential's cell as it was.", "A label such as Cd1 counts that element's sites, in the structure's order.", "The formation energy is relative to hcp Cd, diamond Ge and O₂ molecules.", "Our list of phases has no other structure of this formula, so none was compared.", "The gap of an oxide of Zn, Cd, In or tetravalent Sn in r²SCAN is often half the real one."], "structure": {"origin_choice": 2, "cell": {"a": 6.916, "c": 5.127}, "sites": [["Cd", "2c", 0.25, 0.25, 0.4647], ["Cd", "4d", 0, 0, 0], ["Ge", "2b", 0.75, 0.25, 0.5], ["O", "2c", 0.25, 0.25, 0.881], ["O", "8i", 0.25, 0.5519, 0.2871]], "relaxed_in": "r²SCAN", "before_relaxation": {"source": "a guess, made by putting other elements into another crystal's structure, and relaxing or resizing it with learned potentials", "space_group": "P4/nmm", "origin_choice": 2, "cell": {"a": 6.932, "c": 5.097}, "sites": [["Cd", "2c", 0.25, 0.25, 0.4634], ["Cd", "4d", 0, 0, 0], ["Ge", "2b", 0.75, 0.25, 0.5], ["O", "2c", 0.25, 0.25, 0.8819], ["O", "8i", 0.25, 0.552, 0.2865]]}}, "values": {"formation_energy_eV_per_atom": -1.477, "energy_above_hull_meV_per_atom": 22, "cohesive_energy_eV_per_atom": 3.84, "band_gap_eV": 1.02, "gap_is_direct": true, "least_direct_gap_eV": 1.02, "density_g_per_cm3": 6.63, "volume_Å3_per_atom": 13.62, "magnetic_order": "none", "dimensions_of_bonding": 3, "is_polar": false, "nearest_neighbours_Å": {"Ge–O": 1.75, "Cd–O": 2.13}, "neighbours": {"Cd1": "5 O (1 at 2.13 and 4 at 2.28 Å) [CdO₅ square pyramid; 1 more O at 2.99 Å]", "Cd2": "6 O (4 at 2.30 and 2 at 2.52 Å) [CdO₆ octahedron, angles 75 to 105°]", "Ge": "4 O at 1.75 Å [GeO₄ tetrahedron, angles 103 to 113°]", "O1": "5 Cd (1 at 2.13 and 4 at 2.52 Å)", "O2": "1 Ge at 1.75 Å and 3 Cd (1 at 2.28 and 2 at 2.30 Å)"}, "shortest_distances_of_other_pairs_Å": {"Cd–Cd": 3.41, "Cd–Ge": 3.46}, "lowest_mixture_of_other_formulas": [{"formula": "Cd2GeO4", "space_group": "Pnma", "share_of_atoms": 0.778, "formation_energy_eV_per_atom": -1.568, "structure_is_from": "the Materials Project"}, {"formula": "CdO", "space_group": "Fm-3m", "share_of_atoms": 0.222, "formation_energy_eV_per_atom": -1.257, "structure_is_from": "the Materials Project"}], "energy_above_that_mixture_meV_per_atom": 22}, "notes_on_the_results": {"notes": ["Through its 5 O, Cd1 shares edges with 4 Cd, and corners with 4 Cd (Cd–O–Cd 104°) and 4 Ge. Through its 6 O, Cd2 shares edges with 6 Cd, and corners with 4 Cd (Cd–O–Cd 104 to 152°) and 4 Ge. Through its 4 O, Ge shares corners with 12 Cd.", "The relaxed crystal is itself among the listed phases, one built by analogy with a form of Cd₃SiO₅.", "No moments survive from a start with parallel spins.", "The band gap is direct, at Γ."]}, "run_times": {"relaxation_and_ground_state": ["The learned potential PET-MAD, first guess at the structure, which DFT may not use (18 atoms): 13 s on 4 vCPUs (AMD EPYC).", "r²SCAN single point, 2 runs (18 atoms): 19 s (160 k-points) and 25 s (48 k-points, spin-polarised) on 4 vCPUs (Intel Xeon).", "r²SCAN relaxation (18 atoms, 48 k-points, 5 steps): 15 s on 4 vCPUs (Intel Xeon).", "r²SCAN single point with band energies (18 atoms, 48 k-points, bands at 48 k-points): 9 s on 16 vCPUs (Intel Xeon).", "r²SCAN single point with band energies (18 atoms, 48 k-points, bands at 3 k-points): 12 s on 4 vCPUs (Intel Xeon).", "Together these used 8.0 vCPU-minutes."]}}